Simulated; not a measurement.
{"formula": "Ag2SnSeS2", "space_group": "Cmc2_1", "property": "lattice thermal conductivity", "of": {"temperature_K": 300}, "method": {"name": "the phonons' Boltzmann equation with three-phonon, four-phonon and isotope scattering, and wave-like tunnelling between branches, on forces from r²SCAN+rVV10", "program": "The DFT code, phono3py 4.13 and FourPhonon 1.3, with our own scripts for the force constants", "known_error": "In our tests near 300 K, some in PBEsol, crystals that were too anharmonic for this method or had imaginary modes came out at 0.3 to 4 times the measured value."}, "notes": ["Se and S are ordered here on sites with like surroundings, over which a real sample may mix them at random. The conductivity is the ordered model's. Scattering by disorder is left out, so the disordered alloy's may be several times lower, above all where it mixes unlike masses.", "Wavevectors q are in the reciprocal axes of the conventional cell.", "The values leave out spin–orbit coupling.", "The remaining notes are on the crystal's structure and ground state.", "r²SCAN+rVV10 puts Cu's and Ag's filled d levels too high, so such a compound's gap is typically 0.6 to 1.1 eV too narrow, and can close."], "caution": "Some of these results are doubtful; see the notes after them.", "structure": {"cell": {"a": 12.276, "b": 7.176, "c": 6.844}, "sites": [["Ag", "8b", 0.174, 0.1447, 0], ["Sn", "4a", 0, 0.3287, 0.4623], ["Se", "4a", 0, 0.3275, 0.8449], ["S", "8b", 0.164, 0.1797, 0.3644]], "relaxed_in": "r²SCAN+rVV10", "starting_structure": "a calculated one from the Alexandria database"}, "values": {"conductivity_W_per_m_K": null}, "ground_state": {"method": "r²SCAN+rVV10", "program": "dft", "energy_above_hull_meV_per_atom": 40, "magnetic_order": "none"}, "notes_on_the_results": {"notes": ["The conductivity isn't settled, since at 300 K the calculated widths of its phonons are on average 23.2% of their frequencies, counting none as over 100%, and we trust this perturbation theory only up to 8%. Without four-phonon scattering, whose calculated rates are unsure once they are so high, the mean width would be 11.9%. The fitted force constants give no imaginary phonon.", "The solution itself came to 0.28 W/(m K), as a mean over directions. That and the figures below may be far off, and count as no values. In our tests, crystals that were too anharmonic mostly came out at 0.4 to 0.9 times their measured conductivities, but CuI at 4 times. The force constants were fitted to the forces in 118 randomly displaced supercells, with Born charges found by perturbation theory with r²SCAN.", "By direction, the solution came to 0.28 W/(m K) along a, 0.27 along b and 0.30 along c.", "The heat capacity is 1.55 MJ/(m³ K). In displacements as large as classical thermal motion's, the cubic forces are 25% of the harmonic ones. The strongest bonds set that figure, which says little of a loosely held atom. Over all the modes, most of which carry little heat, the phonons' widths are on average 23.2% of their frequencies, and would be 11.9% without four-phonon scattering. Four-phonon collisions make 40% of the scattering of those that carry the heat.", "Half of the heat is carried by phonons below 57 cm⁻¹, and nine tenths below 189, in a spectrum that reaches 381 and whose widest gap runs from 251 to 342. Half is carried by free paths of over 0.89 nm, in modes that hold 1.9% of the heat capacity. Half is carried by phonons that are faster than 1.2 km/s, and half by those that live longer than 0.69 ps. These medians follow whichever modes still carry the heat, so more scattering can raise them.", "By frequency, in steps of 25 cm⁻¹ from zero, the shares of the heat are 31, 15, 21, 16, 3, 0, 0, 5, 3 and 1%, with 4% above 250. By branch, counted from the lowest at each wavevector, the first 6 carry 9, 17, 4, 2, 2 and 2%, and the other 30 together 63%.", "These are the 8 modes with the largest shares of the heat on this mesh of 810 wavevectors, each with its number of equivalent wavevectors, its frequency, speed and lifetime, and their joint share: branch 2 at q = (1/5, 1/9, 0), ×4, 11 cm⁻¹, 1.4 km/s, 13 ps, 3.4%; branch 2 at q = (1/5, 0, 0), ×2, 8 cm⁻¹, 1.4 km/s, 20 ps, 3.2%; branch 2 at q = (0, 1/9, 0), ×2, 7 cm⁻¹, 1.3 km/s, 20 ps, 2.7%; branch 2 at q = (1/5, 1/9, 1/9), ×8, 13 cm⁻¹, 1.4 km/s, 4.6 ps, 2.1%; branch 1 at q = (1/5, 0, 0), ×2, 7 cm⁻¹, 1.4 km/s, 10.0 ps, 1.5%; branch 1 at q = (1/5, 1/9, 0), ×4, 10 cm⁻¹, 1.2 km/s, 5.6 ps, 1.2%; branch 1 at q = (0, 1/9, 0), ×2, 7 cm⁻¹, 1.2 km/s, 10 ps, 1.0%; branch 1 at q = (0, 0, 1/9), ×2, 7 cm⁻¹, 1.2 km/s, 8.9 ps, 1.0%. The modes nearest Γ also stand for the longer waves that the mesh misses, so their shares, and those of the lowest frequencies, depend on the mesh. The four-phonon rates are sampled at random, so the lifetime and share of a mode that is scattered mostly that way can be far off.", "It would be 28% higher without four-phonon scattering, the same with one isotope of each element, and the same by relaxation times, which treat every collision as resisting the flow. Tunnelling between modes gives 72% of it, or 0.20 W/(m K), which is left out of the shares of the heat above. Our own correction for the longest sound waves, which phono3py's mesh samples poorly, gives 2% of the conductivity. In grains of 100 nm, whose walls scatter every phonon, it is 0.28 W/(m K), or 100% as much. Of the heat in those grains, tunnelling aside, half is carried below 60 cm⁻¹ and nine tenths below 191, and the lowest three branches carry 28%. With the bulk crystal's tunnelling, the conductivity within such a grain is 0.27 W/(m K) along a, 0.26 along b and 0.30 along c. Tunnelling isn't calculated again for the mean values without four-phonon scattering, with one isotope of each element and in grains, but is held at 0.20 W/(m K).", "By the fitted force constants, the lowest optical mode at Γ is 20 cm⁻¹, with 74% of its kinetic energy on Ag and 14% on S; and the lowest mode of the waves that double the cell, at q = (0, 0, 1/2), is 5 cm⁻¹, with 80% of its kinetic energy on Ag and 12% on S. Under 40 cm⁻¹ the fit can be off by tens of cm⁻¹, and can hide a weak instability.", "At 300 K its phonons are strongly damped. Heat then also shifts their frequencies, which is left out, and can change the value by a third or more.", "In its harmonic spectrum, by frozen waves, a mode at Γ or on the zone's boundary is too soft, beside the calculation's noise, to be sure of its frequency or that it's real."]}, "run_times": {"this_property": ["Drawing of randomly displaced supercells: 2 s on 4 vCPUs (AMD EPYC).", "r²SCAN+rVV10 single point, 40 runs: from 55 s (36 atoms, 3×3×3 k-mesh) to 6.5 min (48 atoms, 24 k-points) on 4 vCPUs, summing to 86 min.", "r²SCAN+rVV10 single point, 70 runs: from 21 s (36 atoms, 3×3×3 k-mesh) to 74 s (60 atoms, 25 k-points) on 16 vCPUs, summing to 43 min.", "r²SCAN+rVV10 single point, 12 runs: from 3 s (36 atoms, 3×3×3 k-mesh) to 4 s (60 atoms, 24 k-points) on one H100 GPU, summing to 43 s.", "r²SCAN DFPT permittivity and Born charges with their ground state (12 atoms, 128 k-points, further k-points of its own for the field's response): 89 s on 16 vCPUs (AMD EPYC).", "phono3py and FourPhonon, phonon Boltzmann transport with three-phonon scattering and randomly sampled four-phonon processes, after a fit of force constants to given forces (12 atoms, 810 three-phonon q-points): 4.3 min on 16 vCPUs (AMD EPYC).", "Together these used 19 vCPU-hours and 43 s of an H100."]}}